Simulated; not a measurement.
{"formula": "Tl3Nd3NpS8", "space_group": "R-3m", "property": "magnetic ground state among collinear orders", "method": {"name": "r²SCAN+rVV10", "program": "our DFT code", "known_error": "On compounds of Ce, Yb and the actinides in our tests, it told rightly whether a magnet has a net moment or is an antiferromagnet in 29 of 41, and gave moments to 30 of 43 that have no magnetic order."}, "notes": ["The moments are spins alone, and a site's is that within a sphere whose radius is about 0.4 of its atom's shortest bond.", "A label such as S2 counts that element's sites, in the structure's order.", "The values with spin–orbit coupling rest on a further run, with no atom moved and the spins started along c. All the others leave it out. That run, and the one without it on the same k-points, are VASP's in r²SCAN, since our DFT code can't add it with our PAW files that hold 4f electrons in the core. VASP's hold them there too. A small change in an actinide's spin doesn't show that the coupling matters little.", "Nd is calculated as trivalent, with its 4f electrons held in the core, so their moment and levels are left out. Its PAW file is pslibrary's, regenerated with an added f projector that was set by agreement with VASP.", "A partly filled 5f shell has several states in r²SCAN, and a calculation can end in one that is up to 0.1 eV per atom above the lowest, with another gap and another ranking of the magnetic orders.", "The moments on neptunium are the spins alone, without the orbital moment, which opposes the spin and is usually as large or larger. The real moments on neptunium, and their order, may be quite different, or they may vanish.", "r²SCAN puts the filled 5f levels of neptunium too high and the empty ones too low, so the real gap may be much wider than r²SCAN's.", "The ground state's values with spin–orbit coupling are our DFT code's without it, plus the changes that VASP finds in r²SCAN, since our DFT code can't add it with our PAW files that hold 4f electrons in the core."], "caution": "Some of these results are doubtful; see the notes after them.", "values": {"magnetic_order_without_4f_moments": "antiferromagnetic", "kind_of_order_is_decided_in_this_method": false, "net_moment_without_4f_moments_μB_per_formula_unit": 0.0, "site_moments_without_4f_moments_μB": {"Np": [2.94, -2.94], "S2": [0.03, -0.03]}, "with_spin_orbit": {"sizes_of_spin_moments_without_4f_moments_μB": {"Np": 2.81}}, "without_it_on_the_same_k_points": {"sizes_of_spin_moments_without_4f_moments_μB": {"Np": 2.92}}, "list_of_orders_from_another_structure_or_filling": [{"order": "the ground state's order (spins opposed in 2/3 of the Np–Np pairs at 8.22 Å and 2/3 at 8.83 Å)", "energy_meV_per_magnetic_atom": -419}, {"order": "spins opposed in 2/3 of the Np–Np pairs at 8.22 Å and 1/3 at 8.83 Å", "energy_meV_per_magnetic_atom": -419}, {"order": "parallel spins", "energy_meV_per_magnetic_atom": 0}, {"order": "spins opposed in none of the Np–Np pairs at 8.22 Å and all at 8.83 Å", "energy_meV_per_magnetic_atom": 0.0}]}, "structure": {"cell": {"a": 8.232, "c": 22.318}, "sites": [["Tl", "9d", 0.5, 0, 0.5], ["Nd", "9e", 0.5, 0, 0], ["Np", "3a", 0, 0, 0], ["S", "6c", 0, 0, 0.2644], ["S", "18h", 0.1592, 0.8408, 0.0665]], "relaxed_in": "r²SCAN+rVV10", "starting_structure": "a calculated one from the Alexandria database"}, "ground_state": {"method": "r²SCAN+rVV10", "program": "our DFT code", "energy_above_hull_meV_per_atom": 44}, "notes_on_the_results": {"notes": ["By their coarse meshes of k-points, the list's energies can be several meV off.", "The magnetic order is undecided, since the states that were compared may fill their orbitals differently. The values are for the one that ends lowest. Spins are opposed in 2/3 of the Np–Np pairs at 8.23 Å and in 2/3 at 8.83 Å. The spins form alternating (012) layers, 6.0 Å apart. With its spins parallel, the net moment is 3.00 μB per formula unit, which counts the spin outside the spheres too.", "This is the lowest state found from seven collinear starts. The list's distances and energies, per Np, are from rougher runs with fewer k-points, on the structure to which parallel spins first relaxed. With the full k-points, this state lies 28 meV per Np below parallel spins. The list leaves out the state without moments, which lies at +1780. In the list, the states at 0 and 0.0 are metals.", "The starting structure's symmetry leaves electrons in a partly filled degenerate level, which this order's lower symmetry splits. Parallel spins weren't found with it split alike, so the difference between the two isn't a coupling of spins alone.", "Spin–orbit coupling, which the search of orders leaves out, splits an f shell's levels by itself, so the real crystal may gain nothing by distorting.", "The list is from before parallel spins gained 391 meV per Np, so its differences hold much of that gain, and aren't couplings of the spins."]}}